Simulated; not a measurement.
{"formula": "La4HfN5", "space_group": "I4", "property": "Bader charges", "method": {"name": "r²SCAN, with Bader's analysis of the density", "program": "our DFT code", "known_error": "In our tests on over 100 crystals, our DFT code's and VASP's mean charges of an element differed by 0.01 e in the median, and by about 0.3 e at most, in perchlorates, where our DFT code's match a calculation with all the electrons."}, "notes": ["Sites are numbered by element in the order of the structure's list, and are given only where an element's atoms differ by 0.05 e or more.", "A Bader charge is not an oxidation state: in a salt it's usually smaller, and in an alloy it also counts how the atoms share the space.", "Our own script averages the atoms' charges, and gives any maximum of the density on a bond between two like atoms of a non-metal or metalloid to those atoms.", "Electrons between the atoms, as in an electride, count as an atom's unless the density has a maximum there.", "The values leave out spin–orbit coupling."], "values": {"mean_charges_e": {"La": 1.72, "Hf": 2.24, "N": -1.83}, "charges_of_unlike_sites_e": {"N1": -1.78, "N2": -1.84}, "mean_basin_volumes_Å3": {"La": 19.9, "Hf": 12.4, "N": 15.9}}, "structure": {"cell": {"a": 8.048, "c": 5.293}, "sites": [["La", "8c", 0.1065, 0.2997, 0], ["Hf", "2a", 0, 0, 0.459], ["N", "2a", 0, 0, 0.0735], ["N", "8c", 0.0899, 0.267, 0.5024]], "relaxed_in": "r²SCAN", "starting_structure": "a calculated one from the Alexandria database"}, "ground_state": {"method": "r²SCAN", "program": "our DFT code", "energy_above_hull_meV_per_atom": 25, "magnetic_order": "none"}, "run_times": {"this_property": ["Our DFT code, r²SCAN single point with Bader charges (10 atoms, 500 k-points): 37 s on 4 vCPUs (AMD EPYC)."]}}